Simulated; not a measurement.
{"formula": "Cu2ZnSiTe3S", "space_group": "Cm", "property": "piezoelectric response", "method": {"name": "r²SCAN, from the Berry phases and stresses of strained cells, the Born charges and the vibrations at Γ, at 0 K", "program": "dft", "known_error": "In our tests of r²SCAN on three crystals like wurtzite, d₃₃ was 2 to 20% from the measured one, and a soft crystal's coefficients, or those whose electrons' and atoms' parts largely cancel, can be much further off."}, "notes": ["The coefficients are the independent ones of one domain, in Voigt's notation, with x along a and y in the plane of a and b. e is for a held strain, and d for a free crystal.", "The values leave out spin–orbit coupling.", "The remaining notes are on the crystal's structure and ground state.", "r²SCAN puts Cu's and Ag's filled d levels too high, so such a compound's gap is typically 0.6 to 1.1 eV too narrow, and can close."], "caution": "Some of these results are doubtful; see the notes after them.", "values": {"largest_longitudinal_e_C_per_m2": 0.15, "largest_longitudinal_d_pC_per_N": 1.7, "largest_shear_d_pC_per_N": 2.6, "size_of_hydrostatic_d_pC_per_N": 1.2, "largest_longitudinal_g_mV_m_per_N": 15.7, "largest_thickness_coupling_k2_percent": 0.2, "largest_shear_thickness_coupling_k2_percent": 0.2, "largest_clamped_film_e31f_C_per_m2": 0.13, "largest_harvesting_figure_GPa": 0.2, "e_C_per_m2": {"e11": -0.02, "e12": 0.06, "e13": 0.04, "e15": 0.08, "e24": -0.05, "e26": 0.02, "e31": 0.17, "e32": -0.03, "e33": 0.06, "e35": 0.0}, "d_pC_per_N": {"d11": -0.6, "d12": 0.4, "d13": 0.6, "d15": 2.0, "d24": -1.2, "d26": 1.0, "d31": 1.7, "d32": -0.8, "d33": 0.2, "d35": 0.0}, "elastic_constants_GPa": {"C11": 104, "C12": 28.9, "C13": 50.6, "C22": 112, "C23": 49.9, "C33": 87.2, "C44": 40.2, "C55": 41.4, "C66": 19.5, "C15": -0.8, "C25": -0.1, "C35": -1.0, "C46": -1.2}}, "structure": {"cell": {"a": 8.15, "b": 8.236, "c": 7.008, "beta": 124.71}, "sites": [["Cu", "4b", 0, 0.2234, 0], ["Zn", "2a", 0.4683, 0, 0.4627], ["Si", "2a", 0.0046, 0, 0.4626], ["Te", "2a", 0.6222, 0, 0.2084], ["Te", "4b", 0.12, 0.2422, 0.7334], ["S", "2a", 0.1074, 0, 0.2331]], "relaxed_in": "r²SCAN", "starting_structure": "a calculated one from the Open Quantum Materials Database"}, "ground_state": {"method": "r²SCAN", "program": "dft", "energy_above_hull_meV_per_atom": 48, "magnetic_order": "none"}, "notes_on_the_results": {"notes": ["The longitudinal e is largest in size along (x, y, z) = (0.72, 0.00, 0.69), at +0.15 C/m². Of that, +0.64 comes from the electrons with the atoms held, and −0.49 from the atoms' shifts.", "A plate's most nearly longitudinal thickness vibration has a coupling k² of up to 0.2%, with the plate's normal along (x, y, z) = (0.69, 0.00, 0.72). Along it, the static permittivity with the cell held is 11.9, and the stiffness against stretching is 112 GPa. A shear thickness vibration's k² is up to 0.2%, with the normal along (x, y, z) = (−0.58, 0.50, 0.64). Its motion is along (x, y, z) = (0.64, 0.77, 0.00), with an e of 0.10 C/m² in size and a stiffness at zero field of 40.1 GPa. The static permittivity along that normal is 12.1.", "In a film that its substrate holds in the plane, the transverse coefficient e₃₁,f, which is the charge on its faces for a stretch in the plane, is up to 0.13 C/m² in size, with the film's normal along (x, y, z) = (−0.10, 0.00, 0.99). With that normal, e₃₁,f is +0.13 C/m² for a stretch along (x, y, z) = (0.99, 0.00, 0.10), against −0.07 for one across that. Of the +0.13, +0.53 comes from the electrons with the atoms held, and −0.40 from the atoms' shifts. The harvesting figure e₃₁,f²/ε is up to 0.2 GPa, with the normal along (x, y, z) = (−0.10, 0.00, 0.99), where the film's relative permittivity is 11.8.", "In size, the largest longitudinal d is 1.7 pC/N, along (x, y, z) = (−0.87, 0.00, 0.48). The largest voltage coefficient g of a plate with electrodes on its faces, which is d over the free crystal's permittivity, both along its normal, is 15.7 mV m/N, along (x, y, z) = (−0.87, 0.00, 0.49). The largest shear coefficient of any cut is 2.6 pC/N in size, with the field along (x, y, z) = (−0.10, 0.00, 1.00), and the shear in the plane normal to the field. The hydrostatic coefficient, which is the polarisation that an equal pressure on all sides gives, is 1.2 pC/N in size.", "The electrons' and the atoms' parts largely cancel, so e and the figures that follow from it are rough."]}, "run_times": {"this_property": ["r²SCAN DFPT Γ-point phonons, permittivity and Born charges with their ground state (8 atoms, 200 k-points, further k-points of its own for the field's response): 2.2 min on 16 vCPUs (AMD EPYC).", "r²SCAN single point with Berry-phase polarisation, 9 runs (8 atoms, 448 k-points): 40 to 69 s each on 16 vCPUs (AMD EPYC), summing to 8.0 min.", "Together these used 2.7 vCPU-hours."]}}